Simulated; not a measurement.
{"series": "Ga in the voids of amorphous alloys that are about half Co", "what_changes": "the other metal", "about": "These values are gathered from the members' own records, and the series may have further members that aren't given here. A pair of members is compared in the methods that have both. The methods disagree on it if two put it in opposite orders, each by more than any stated margin, and it's otherwise too close to tell if one is within that margin. Signs are counted likewise. A percentage is null where the mean size is within the margin. Agreement between methods doesn't show that they're right.", "quantities": [{"quantity": "the mean solution energy of an extra atom that was put into a void, against its element, in eV", "methods_and_checks": ["Plane-wave PAW DFT, on paths that a learned potential proposed, in cells of 100 to 120 atoms that learned potentials quenched. The other methods are single points on them, and PBEsol's and RPBE's are scaled to their own volumes. This missed its check. In 16 scored cases in glasses of metals alone, the main method's mean barrier was on average 48% from the measured activation energy of diffusion (Hahn et al., 1987; Dörner and Mehrer, 1991; Sharma et al., 1994; Faupel et al., 2003; Rigoni et al., 2024), and too low in all, where our mark was 20%. So these single hops' barriers and rates shouldn't be taken for those of long-range diffusion. Changes between guests in one glass were off by a mean of 0.18 eV, or 65% of their measured size, and 8 of the 8 over 0.3 eV had the right sign. Ag's mean barrier in CuZr was 32% over a doubtful measurement that we had set aside beforehand. No solution energy was checked. Sites differ, so in nitrides and carbides a case's mean solution energy has a standard error of about 0.24 eV (34% of its typical size), and its mean barrier one of 0.23 eV (18%). In other hosts those are 0.16 eV (26%) and 0.18 eV (16%)."], "members": [{"member": "amorphous Co₅₀Ti₅₀"}, {"member": "amorphous Co₅₀Zr₅₀"}, {"member": "amorphous Co₅₀Ta₅₀"}, {"member": "amorphous Co₅₅W₄₅"}]}, {"quantity": "the mean barrier of the lowest single hop that was found from where it came to rest, in eV", "methods_and_checks": ["Plane-wave PAW DFT, on paths that a learned potential proposed, in cells of 100 to 120 atoms that learned potentials quenched. The other methods are single points on them, and PBEsol's and RPBE's are scaled to their own volumes. This missed its check. In 16 scored cases in glasses of metals alone, the main method's mean barrier was on average 48% from the measured activation energy of diffusion (Hahn et al., 1987; Dörner and Mehrer, 1991; Sharma et al., 1994; Faupel et al., 2003; Rigoni et al., 2024), and too low in all, where our mark was 20%. So these single hops' barriers and rates shouldn't be taken for those of long-range diffusion. Changes between guests in one glass were off by a mean of 0.18 eV, or 65% of their measured size, and 8 of the 8 over 0.3 eV had the right sign. Ag's mean barrier in CuZr was 32% over a doubtful measurement that we had set aside beforehand. No solution energy was checked. Sites differ, so in nitrides and carbides a case's mean solution energy has a standard error of about 0.24 eV (34% of its typical size), and its mean barrier one of 0.23 eV (18%). In other hosts those are 0.16 eV (26%) and 0.18 eV (16%)."], "members": [{"member": "amorphous Co₅₀Ti₅₀"}, {"member": "amorphous Co₅₀Zr₅₀"}, {"member": "amorphous Co₅₀Ta₅₀"}, {"member": "amorphous Co₅₅W₄₅"}]}, {"quantity": "the mean energy at that hop's top, against the guest's element, in eV", "methods_and_checks": ["Plane-wave PAW DFT, on paths that a learned potential proposed, in cells of 100 to 120 atoms that learned potentials quenched. The other methods are single points on them, and PBEsol's and RPBE's are scaled to their own volumes. This missed its check. In 16 scored cases in glasses of metals alone, the main method's mean barrier was on average 48% from the measured activation energy of diffusion (Hahn et al., 1987; Dörner and Mehrer, 1991; Sharma et al., 1994; Faupel et al., 2003; Rigoni et al., 2024), and too low in all, where our mark was 20%. So these single hops' barriers and rates shouldn't be taken for those of long-range diffusion. Changes between guests in one glass were off by a mean of 0.18 eV, or 65% of their measured size, and 8 of the 8 over 0.3 eV had the right sign. Ag's mean barrier in CuZr was 32% over a doubtful measurement that we had set aside beforehand. No solution energy was checked. Sites differ, so in nitrides and carbides a case's mean solution energy has a standard error of about 0.24 eV (34% of its typical size), and its mean barrier one of 0.23 eV (18%). In other hosts those are 0.16 eV (26%) and 0.18 eV (16%)."], "members": [{"member": "amorphous Co₅₀Ti₅₀"}, {"member": "amorphous Co₅₀Zr₅₀"}, {"member": "amorphous Co₅₀Ta₅₀"}, {"member": "amorphous Co₅₅W₄₅"}]}]}